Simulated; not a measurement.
{"formula": "AlGeP", "space_group": "P3m1", "property": "elastic stiffness", "method": {"name": "r²SCAN, from the stresses under strains of about 1% with the atoms relaxed, at 0 K", "program": "dft", "known_error": "In our tests of r²SCAN on semiconductors and insulators without moments, the bulk modulus was typically 6% from the measured one (167 crystals), and the shear modulus 4%, mostly too high (57)."}, "notes": ["The constants are the independent ones, in Voigt's notation, with x along a and y in the plane of a and b.", "The first three moduli are a polycrystal's, as Hill's means of Reuss's and Voigt's bounds, and they give the sound speeds and the Debye temperature. The hydrostatic bulk modulus is a single crystal's, in the limit of zero pressure. The minimum conductivity is Cahill's estimate of what vibrations alone would carry in the same solid fully disordered, at high temperature, and isn't the crystal's.", "An elastically stable crystal can still have unstable vibrations."], "values": {"bulk_modulus_GPa": 83.0, "shear_modulus_GPa": 52.7, "young_modulus_GPa": 130, "poisson_ratio": 0.24, "elastically_stable": true, "elastic_constants_GPa": {"C11": 163, "C12": 48.4, "C13": 37.6, "C33": 173, "C44": 45.9, "C14": -13.5}, "density_g_per_cm3": 3.38, "hydrostatic_bulk_modulus_GPa": 83.0, "bulk_modulus_bounds_GPa": [83.0, 83.0], "shear_modulus_bounds_GPa": [50.4, 54.9], "universal_anisotropy_index": 0.44, "bulk_over_shear_modulus": 1.58, "young_moduli_along_x_y_z_GPa": [138, 138, 160], "linear_compressibilities_along_x_y_z_per_TPa": [4.01, 4.01, 4.03], "longitudinal_sound_speed_km_per_s": 6.73, "transverse_sound_speed_km_per_s": 3.95, "mean_sound_speed_km_per_s": 4.38, "debye_temperature_K": 469, "minimum_lattice_thermal_conductivity_W_per_m_K": 1.1}, "structure": {"cell": {"a": 3.92, "c": 9.641}, "sites": [["Al", "1a", 0, 0, 0], ["Al", "1b", "1/3", "2/3", 0.3268], ["Ge", "1a", 0, 0, 0.7411], ["Ge", "1c", "2/3", "1/3", 0.6521], ["P", "1b", "1/3", "2/3", 0.0816], ["P", "1c", "2/3", "1/3", 0.4067]], "relaxed_in": "r²SCAN", "starting_structure": "a calculated one from the Alexandria database"}, "ground_state": {"method": "r²SCAN", "program": "dft", "energy_above_hull_meV_per_atom": 63, "magnetic_order": "none"}, "notes_on_the_results": {"notes": ["The remaining notes are on the crystal's structure and ground state.", "At its size, the gap in r²SCAN is typically 20 to 40% too narrow, by our tests, and can be under half the real one."]}, "run_times": {"this_property": ["r²SCAN relaxation in a fixed cell for the elastic constants, 4 runs (6 atoms, 144 k-points, 4 steps): 24 to 33 s each on 4 vCPUs, summing to 1.8 min."]}}